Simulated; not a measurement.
{"formula": "Tl8SI3Cl3", "space_group": "R-3m", "property": "relaxed structure and formation energy", "method": {"name": "r²SCAN+rVV10", "program": "our DFT code"}, "notes": ["A learned potential took the relaxation's first steps, and DFT finished it. No distortion of lower symmetry was looked for, except any that an order of spins or orbitals brings, so the crystal may be unstable against one.", "The values with spin–orbit coupling rest on a further run, with no atom moved. All the others leave it out. In our tests on six compounds, our DFT code and VASP differed by 0.01 eV per atom on average in the coupling's effect on the formation energy.", "The hull is built from a list of measured and predicted phases of these elements, in the same method. Most of those were relaxed by a learned potential and then loosely by DFT, which in a few left the potential's cell as it was.", "Without spin–orbit coupling, which lowers free atoms of Tl, Pb, Bi and Po, the cohesive energy is too high.", "A label such as Tl1 counts that element's sites, in the structure's order.", "Our list of phases has no other structure of this formula, so none was compared.", "Without spin–orbit coupling, the gap in r²SCAN+rVV10 of a halide of Tl or Pb is typically about 10% too narrow.", "With spin–orbit coupling a gap in r²SCAN+rVV10 is usually too narrow, so it needn't be nearer the real one than the gap without."], "structure": {"cell": {"a": 9.149, "c": 23.857}, "sites": [["Tl", "6c", 0, 0, 0.2599], ["Tl", "18h", 0.1579, 0.8421, 0.0694], ["S", "3a", 0, 0, 0], ["I", "9d", 0.5, 0, 0.5], ["Cl", "9e", 0.5, 0, 0]], "relaxed_in": "r²SCAN+rVV10", "before_relaxation": {"source": "a calculated one from the Alexandria database", "space_group": "R-3m", "cell": {"a": 9.407, "c": 24.123}, "sites": [["Tl", "6c", 0, 0, 0.2594], ["Tl", "18h", 0.155, 0.845, 0.0692], ["S", "3a", 0, 0, 0], ["I", "9d", 0.5, 0, 0.5], ["Cl", "9e", 0.5, 0, 0]]}}, "values": {"formation_energy_eV_per_atom": -0.791, "energy_above_hull_meV_per_atom": 75, "cohesive_energy_eV_per_atom": 2.8, "band_gap_eV": 1.66, "gap_is_direct": true, "least_direct_gap_eV": 1.66, "density_g_per_cm3": 6.21, "volume_Å3_per_atom": 38.43, "magnetic_order": "none", "formation_energy_with_spin_orbit_eV_per_atom": -0.706, "band_gap_with_spin_orbit_eV": 1.44, "least_direct_gap_with_spin_orbit_eV": 1.44, "dimensions_of_bonding": 3, "is_polar": false, "nearest_neighbours_Å": {"Tl–S": 3.0, "Tl–Cl": 3.17, "Tl–I": 3.45}, "neighbours": {"Tl1": "3 Cl at 3.17 Å and 3 I at 3.45 Å [TlCl₃I₃ octahedron, angles 83 to 92°]", "Tl2": "1 S at 3.00 Å, 2 Cl at 3.18 Å and 2 I at 3.47 Å [TlSCl₂I₂ square pyramid]", "S": "6 Tl at 3.00 Å", "I": "6 Tl (2 at 3.45 and 4 at 3.47 Å)", "Cl": "6 Tl (2 at 3.17 and 4 at 3.18 Å)"}, "lowest_mixture_of_other_formulas": [{"formula": "Tl6SI4", "space_group": "P4/mnc", "share_of_atoms": 0.55, "formation_energy_eV_per_atom": -0.652, "structure_is_from": "the Materials Project"}, {"formula": "TlCl", "space_group": "Pm-3m", "share_of_atoms": 0.267, "formation_energy_eV_per_atom": -1.214, "structure_is_from": "the Materials Project"}, {"formula": "Tl6SCl4", "space_group": "P4/mnc", "share_of_atoms": 0.183, "formation_energy_eV_per_atom": -1.001, "structure_is_from": "the Materials Project"}], "energy_above_that_mixture_meV_per_atom": 75}, "notes_on_the_results": {"notes": ["Through its 3 I and 3 Cl, Tl1 shares edges with 12 Tl, and corners with 6 Tl (Tl–Cl/I–Tl 180°). Through its 1 S, 2 I and 2 Cl, Tl2 shares edges with 8 Tl, and corners with 9 Tl (Tl–Cl/I/S–Tl 98 to 180°).", "The formation energy is relative to hcp Tl, orthorhombic S₈, solid I₂ and Cl₂ molecules.", "No moments survive from a start with parallel spins.", "The band gap is direct, at Γ."], "on_the_method": {"known_error": "On compounds with a large volume per atom in our tests, it missed measured formation enthalpies by 0.06 eV per atom and volumes by 1.7% on average. Its competing phases and elements may have used any of our builds. Put on one zero, their energies agreed within 0.13 meV per atom in nine of ten, but about one magnetic run in fifty ended in another state."}}, "run_times": {"relaxation_and_ground_state": ["The learned potential PET-MAD, first guess at the structure, which DFT may not use (15 atoms): 13 s on 4 vCPUs (AMD EPYC).", "Our DFT code, r²SCAN+rVV10 single point, 2 runs (15 atoms, 16 k-points): 12 s and 22 s (spin-polarised) on 4 vCPUs (Intel Xeon).", "Our DFT code, r²SCAN+rVV10 relaxation (15 atoms, 16 k-points, 7 steps): 34 s on 4 vCPUs (Intel Xeon).", "Our DFT code, r²SCAN+rVV10 relaxation (15 atoms, 4×4×4 k-mesh, 3 steps): 11 s on 16 vCPUs (Intel Xeon).", "Our DFT code, r²SCAN+rVV10 single point with band energies (15 atoms, 16 k-points, bands at 30 k-points): 12 s on 16 vCPUs (Intel Xeon).", "Our DFT code, r²SCAN+rVV10 single point with band energies (15 atoms, 16 k-points, bands at 3 k-points): 14 s on 4 vCPUs (Intel Xeon).", "Our DFT code, r²SCAN+rVV10+SOC single point with band energies, 2 runs (15 atoms, 16 k-points): 21 s (with a search for the band edges over many further k-points) and 23 s (bands at 7 k-points) on 16 vCPUs (Intel Xeon).", "Together these used 24 vCPU-minutes."]}}